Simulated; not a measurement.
{"formula": "ScPO4", "space_group": "I4_1/amd", "property": "the electronic and static permittivities, Born charges and optical vibrations at Γ", "method": {"name": "the dielectric response, starting from the crystal as relaxed in LDA", "program": "our DFT code", "run_in": "LDA", "as_run": ["Our DFT code calculated the response to a field and the vibrations at Γ by perturbation theory in LDA, for the relaxed crystal."], "by_quantity": ["birefringence: LDA, of the electrons alone, at long wavelengths; in size", "refractive index: LDA, of the electrons alone, at long wavelengths"], "in_general": "Perturbation theory gives the electronic permittivity and, except in most magnets, the Born charges. Where it can't take the ground state's functional, another stands in. Harmonic vibrations give the ions' part. Against measurements, r²SCAN's electronic permittivity was typically 5% off (HSE06's 2%), at worst 31% high or 66% low, and the top frequency 3%. Across 120 crystals, r²SCAN's static permittivity was typically 4% off below 20, and 21% above. Our DFT code gives the electrons' response and force constants. A repeat uses VASP. Our own scripts take slopes where runs give only forces or Berry phases, impose symmetry and sum rules, find the modes, and apply Gonze and Lee's formulas."}, "notes": ["Our DFT code calculated the response to a field and the vibrations at Γ by perturbation theory in LDA, for the relaxed crystal."], "structure": {"origin_choice": 2, "cell": {"a": 6.503, "c": 5.736}, "sites": [["Sc", "4a", 0, 0.75, 0.125], ["P", "4b", 0, 0.25, 0.375], ["O", "16h", 0, 0.0682, 0.2047]], "relaxed_in": "LDA", "starting_structure": "a measured one from the Crystallography Open Database"}, "values": {"electronic_permittivity": 3.84, "static_permittivity": 10.8, "refractive_index": 1.96, "birefringence": 0.129, "lowest_optical_vibration_at_Γ_in_cm⁻¹": 112, "highest_vibration_at_Γ_without_the_longitudinal_shift_in_cm⁻¹": 1087, "highest_vibration_at_Γ_with_the_longitudinal_shift_in_cm⁻¹": 1204}, "notes_on_the_results": {"notes": ["Electronic permittivity ε∞, with the ions held: 3.67 in the plane of a and b and 4.18 along c, with a mean of 3.84. Well below the gap and above the vibrations, the mean gives a refractive index of 1.960, and the birefringence is 0.129, with the higher index for a field along c.", "Born charges in e, as means over directions: Sc +3.99, P +3.96 (principal values +3.53, +3.53 and +4.81), O −1.99 (principal values −3.03, −1.88 and −1.05).", "Static permittivity, with the ions free and the cell held: 9.98 in the plane of a and b and 12.6 along c, with a mean of 10.8. Of the 7.00 that the ions add to the mean, 2.83 comes from the vibration at 289 cm⁻¹ (kinetic energy 58% Sc and 38% O), 2.43 from that at 338 cm⁻¹ (59% Sc and 41% O) and 0.67 from that at 990 cm⁻¹ (60% O and 40% P). The polar vibrations' mean frequency, weighted by what each adds and taken over inverse squares, is 338 cm⁻¹.", "Optical vibrations at Γ, without the longitudinal shift, run from 112 to 1087 cm⁻¹, and number 33. The lowest one's kinetic energy is 100% O, and the highest one's 63% O and 37% P. With the field that a long polar wave brings, the highest frequency in any direction is 1204 cm⁻¹, and that vibration's kinetic energy is 54% O and 46% P."]}, "run_times": {"this_calculation": ["Our DFT code, LDA DFPT Γ-point phonons, permittivity and Born charges with their ground state (12 atoms, 72 k-points, further k-points of its own for the field's response): 13 s on 4 vCPUs (AMD EPYC)."]}}